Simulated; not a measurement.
{"formula": "LaCrPuO6", "space_group": "P-31c", "property": "relaxed structure and formation energy", "method": {"name": "r²SCAN", "program": "dft", "known_error": "On compounds of Pa to Cm in our tests, with or without rVV10, it missed over 50 measured formation enthalpies by 0.07 to 0.08 eV per atom and 147 volumes by 2.2% on average."}, "notes": ["A learned potential took the relaxation's first steps, and DFT finished it. No distortion of lower symmetry was looked for, except any that an order of spins or orbitals brings, so the crystal may be unstable against one.", "The values with spin–orbit coupling rest on a further run, with no atom moved and the spins started along c. All the others leave it out. With Pa to Cm we haven't tested the coupling's effect on the formation energy against measurement, and it can differ much between functionals and between programs.", "The hull is built from a list of measured and predicted phases of these elements, in the same method. Most of those were relaxed by a learned potential and then loosely by DFT, which in a few left the potential's cell as it was.", "In our tests the cohesive energies of 22 transition metals missed by 0.4 eV per atom on average, and a compound carries its elements' errors in proportion.", "In our tests the cohesive energies of Th to Cm missed by up to 1 eV per atom.", "The density takes Pu's mass number as 244.", "Our list of phases has no other structure of this formula, so none was compared.", "A partly filled 5f shell has several states in r²SCAN, and a calculation can end in one that is up to 0.1 eV per atom above the lowest, with another gap and another ranking of the magnetic orders.", "The moments on plutonium are the spins alone, without the orbital moment, which opposes the spin and is usually as large or larger. The real moments on plutonium, and their order, may be quite different, or they may vanish.", "Plutonium has no stable isotope, so this crystal is radioactive.", "With spin–orbit coupling a gap in r²SCAN is usually too narrow, so it needn't be nearer the real one than the gap without.", "r²SCAN can choose the wrong magnetic order, or give one to a crystal that really has none."], "caution": "Some of these results are doubtful; see the notes after them.", "structure": {"cell": {"a": 5.299, "c": 10.473}, "sites": [["La", "2b", 0, 0, 0], ["Cr", "2c", "1/3", "2/3", 0.25], ["Pu", "2d", "2/3", "1/3", 0.25], ["O", "12i", 0.0162, 0.3704, 0.1446]], "relaxed_in": "r²SCAN", "before_relaxation": {"source": "a calculated one from the Alexandria database", "space_group": "P-31c", "cell": {"a": 5.376, "c": 10.461}, "sites": [["La", "2b", 0, 0, 0], ["Cr", "2c", "1/3", "2/3", 0.25], ["Pu", "2d", "2/3", "1/3", 0.25], ["O", "12i", 0.0073, 0.3644, 0.1436]]}}, "values": {"formation_energy_eV_per_atom": -2.931, "energy_above_hull_meV_per_atom": 152, "cohesive_energy_eV_per_atom": 6.01, "band_gap_eV": 0.49, "gap_is_direct": false, "least_direct_gap_eV": 0.52, "density_g_per_cm3": 6.92, "volume_Å3_per_atom": 14.15, "magnetic_order": "ferromagnetic", "kind_of_order_is_decided_in_this_method": false, "net_moment_μB_per_formula_unit": 5.0, "formation_energy_with_spin_orbit_eV_per_atom": -2.977, "band_gap_with_spin_orbit_eV": 0.36, "dimensions_of_bonding": 3, "is_polar": false, "nearest_neighbours_Å": {"Cr–O": 1.97, "Pu–O": 2.08, "La–O": 2.45}, "neighbours": {"La": "6 O at 2.45 Å [LaO₆ octahedron, angles 86 to 94°]", "Cr": "6 O at 1.97 Å [CrO₆ octahedron, angles 85 to 93°]", "Pu": "6 O at 2.08 Å [PuO₆ octahedron, angles 79 to 94°]", "O": "1 Cr at 1.97 Å, 1 Pu at 2.08 Å and 1 La at 2.45 Å"}, "shortest_distances_of_other_pairs_Å": {"Cr–Pu": 3.06}, "lowest_mixture_of_other_formulas": [{"formula": "LaCrO4", "space_group": "P2_1/c", "share_of_atoms": 0.667, "formation_energy_eV_per_atom": -2.834, "structure_is_from": "the Materials Project"}, {"formula": "PuO2", "space_group": "Fm-3m", "share_of_atoms": 0.333, "formation_energy_eV_per_atom": -3.581, "structure_is_from": "the Materials Project"}], "energy_above_that_mixture_meV_per_atom": 152}, "notes_on_the_results": {"notes": ["Through its 6 O, La shares corners with 6 Cr and 6 Pu. Through its 6 O, Cr shares edges with 3 Pu, and corners with 6 La. Through its 6 O, Pu shares edges with 3 Cr, and corners with 6 La.", "The formation energy is relative to double hcp La, antiferromagnetic bcc Cr, distorted δ-Pu (not its usual form, antiferromagnetic in r²SCAN, unlike the real metal) and O₂ molecules.", "The magnetic order is undecided, since the lowest states are too close to rank with confidence.", "The gap depends on the order: in r²SCAN and on the same k-points, another state, with opposed spins and no net moment, has a gap that is 0.06 eV wider.", "The band gap is indirect, from Γ to M. Both edges of the gap belong to the majority spin. The least direct gap within one spin lies at Γ. r²SCAN puts the filled 5f levels of plutonium too high and the empty ones too low, so the real gap may be much wider than r²SCAN's, as it was by 1.5 to 2 eV in our tests of three dioxides.", "Spin–orbit coupling changes the gap by at most a third, and on average narrows the direct gaps by under a third of the least one, so the bands are taken not to be inverted by it.", "A run with spin–orbit coupling can settle in several states, so it was started both afresh and from the saved density of a run without the coupling. The start from the density gives the values with the coupling, since it ended 47 meV per Pu atom below the fresh start, which had no gap, or one under 0.05 eV. A further start, from very small moments on Pu, ended no lower. These starts can't rule out a still lower state. Each run that read the density was on the DFT code, and its time includes a repeat of the run that saved it."]}, "run_times": {"relaxation_and_ground_state": ["The learned potential PET-OMat, first guess at the structure, which DFT may not use (18 atoms): 11 s on 4 vCPUs (AMD EPYC).", "r²SCAN single point, 11 runs (18 atoms): from 19 s (75 k-points, light settings) to 83 s (75 k-points, spin-polarised, light settings) on 4 vCPUs (Intel Xeon), summing to 9.7 min.", "r²SCAN single point, 29 runs (spin-polarised): from 20 s (18 atoms, 192 k-points) to 15 min (72 atoms, 24 k-points, light settings) on 16 vCPUs (Intel Xeon), summing to 66 min.", "r²SCAN single point (72 atoms, 48 k-points, spin-polarised): 26 min on 32 vCPUs (Intel Xeon).", "r²SCAN relaxation, 3 runs (spin-polarised): from 64 s (18 atoms, 75 k-points, 6 steps) to 6.9 min (36 atoms, 40 k-points, 9 steps) on 16 vCPUs (Intel Xeon), summing to 13 min.", "r²SCAN relaxation (72 atoms, 24 k-points, spin-polarised, 10 steps): 49 min on 32 vCPUs (Intel Xeon).", "r²SCAN relaxation, with its SCF unconverged (72 atoms, 24 k-points, spin-polarised, 2 steps): 21 min on 16 vCPUs (Intel Xeon).", "r²SCAN single point with band energies, 3 runs (18 atoms, spin-polarised): from 18 s (75 k-points, bands at 14 k-points) to 54 s (192 k-points, bands at 69 k-points) on 16 vCPUs (Intel Xeon), summing to 1.8 min.", "r²SCAN+SOC single point with band energies, 4 runs (18 atoms, 75 k-points): from 2.1 min to 7.2 min (both of those: bands at 14 k-points) on 16 vCPUs (Intel Xeon), summing to 17 min.", "Together these used 72 vCPU-hours."]}}